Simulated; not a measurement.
{"conductor": "PtAl (B20)", "space_group": "P2_13 (198)", "shape": "a free-standing wire along [111]", "atoms_in_the_bare_cut's_repeat": "Al27Pt27", "nominal_diameter_nm_at_r²SCAN's_lattice": 1.09, "series": ["The wires of PtAl (B20) along [111]", "Conductors' bare wires of about 1.25 nm in diameter"], "about": "The ballistic conductance counts the channels that are open along the current, with the atoms at rest. It's the most that this perfect periodic structure could pass, with ideal contacts, and isn't a resistivity: a real line conducts far less once it's longer than a mean free path, and roughness can scatter its surface's states most.", "method": "Plane-wave PAW DFT in VASP, in r²SCAN, PBEsol, RPBE and PBEsol+SOC, at 450 eV, with the datasets Al and Pt, about 11 Å of vacuum and no dipole correction. The structure is r²SCAN's, and in PBEsol and RPBE it's scaled evenly to that method's own bulk volume, without being relaxed again. PBEsol+SOC adds spin–orbit coupling to PBEsol's converged potential, without further self-consistency. The self-consistent run, which gives the work function, has a Gaussian smearing of 0.06 eV, and k-points that span 60 Å or more. In its fixed potential we took the bands and their slopes at 30 k-points in r²SCAN, on a mesh that is 3 times as fine near the Fermi level. Our own script then continued each level linearly across its cell of that mesh, found the chemical potential at 300 K, and averaged the number of open channels over the electrons' energies. The bulk's values are calculated likewise, along the same direction. The nominal diameter and cross-section are those of a cylinder that holds the conductor's atoms at the bulk's mean volume for an atom. The excess energy is at 0 K, over as much of the bulk crystal as its atoms make. 1 fΩ m² is 10⁻¹⁵ Ω m², and one quantum is 77.5 µS.", "structure_found_by": "Of the round cuts of about this diameter through the crystal, we took the one that breaks the fewest bonds for its girth and keeps near the formula, by a count of bonds and not by DFT. It keeps r²SCAN's bulk lattice along its axis, in the shortest repeat. PBEsol relaxed all its atoms, both as cut and from a shaken start with no symmetry. The shaken one ended no lower, to within 14 meV, so r²SCAN then relaxed the other. Longer repeats and other packings weren't searched, so it needn't be the lowest form, and a real wire might reconstruct or break up. r²SCAN's relaxation has 0.1 eV of smearing, and k-points that span 40 Å or more. With those it also tried a start with parallel moments and one with mixed signs. No moment of 0.1 μB stayed that lowers the cell by 3 meV, so the final runs start with no spin.", "tests": "Our sums gave free electrons' exact conductance within 1% in one, two and three dimensions, but they can miscount at a node or a small gap, usually upwards, unless the mesh there is very fine. Several metals' bulk conductances are within about 1% of those that a second code, our DFT code, gave by another method, and CoSi's and CuAl2's within 3%. A finer mesh moved most tested bulks' by at most about 1%. In six wires, of Cu, Ru, Mo, NiAl, CoSi and NbAs, a cutoff of 600 eV, 5 Å more vacuum or denser k-points in the self-consistent run moved r²SCAN's conductance by at most 1.3%, its excess energy by 0.2% and its work function by 0.09 eV (2%). Two other settings matter more. ", "lab_check": "The conductance hasn't been checked against measurements. The work functions missed our check, on 24 clean faces of ten elements, in films of 1.5 nm or more, against Derry, Kern and Worth's recommended values (as arXiv:1902.07811 quotes them). On average r²SCAN's were 0.28 eV (5.9%) off, PBEsol's 0.20 eV (4.2%) and RPBE's 0.41 eV (8.7%), mostly too low, where our mark was 5%. Their changes between faces were 38 to 43% off, against a mark of 35%, though about 89% had the right sign.", "doubts": ["Some of these results are doubtful; see the notes after them."], "results": {"r²SCAN": {"ballistic_conductance_along": {"[111]": {"in_quanta_of_2e2_over_h": 3.17, "per_area_of_the_cross_section_per_fOhm_m2": 0.265, "the_bulk's_per_fOhm_m2": 0.202, "over_the_bulk's": 1.31, "quanta_with_the_chemical_potential_shifted_by_eV": {"-0.2": 2.41, "-0.1": 2.38, "+0.1": 2.15, "+0.2": 2.85}, "conductivity_over_the_bulk's_if_all_states_had_one_lifetime": 0.454}}, "density_of_states_at_the_chemical_potential_per_eV_and_atom_of_the_conductor": 0.462, "the_bulk's_density_of_states": 0.136, "work_function_eV": 4.44, "excess_energy_eV_per_atom": 0.699, "excess_energy_per_nominal_surface_J_m2": 2.1}, "PBEsol": {"lengths_scaled_by": 0.9981, "ballistic_conductance_along": {"[111]": {"in_quanta_of_2e2_over_h": 3.09, "per_area_of_the_cross_section_per_fOhm_m2": 0.259, "the_bulk's_per_fOhm_m2": 0.208, "over_the_bulk's": 1.24, "quanta_with_the_chemical_potential_shifted_by_eV": {"-0.2": 2.28, "-0.1": 2.39, "+0.1": 2.22, "+0.2": 3.01}, "conductivity_over_the_bulk's_if_all_states_had_one_lifetime": 0.422}}, "density_of_states_at_the_chemical_potential_per_eV_and_atom_of_the_conductor": 0.479, "the_bulk's_density_of_states": 0.149, "work_function_eV": 4.45, "excess_energy_eV_per_atom": 0.725, "excess_energy_per_nominal_surface_J_m2": 2.18}, "RPBE": {"lengths_scaled_by": 1.0133, "ballistic_conductance_along": {"[111]": {"in_quanta_of_2e2_over_h": 2.91, "per_area_of_the_cross_section_per_fOhm_m2": 0.237, "the_bulk's_per_fOhm_m2": 0.233, "over_the_bulk's": 1.02, "quanta_with_the_chemical_potential_shifted_by_eV": {"-0.2": 2.19, "-0.1": 2.42, "+0.1": 2.41, "+0.2": 2.92}, "conductivity_over_the_bulk's_if_all_states_had_one_lifetime": 0.344}}, "density_of_states_at_the_chemical_potential_per_eV_and_atom_of_the_conductor": 0.477, "the_bulk's_density_of_states": 0.185, "work_function_eV": 4.32, "excess_energy_eV_per_atom": 0.582, "excess_energy_per_nominal_surface_J_m2": 1.7}, "PBEsol+SOC": {"lengths_scaled_by": 0.9981, "ballistic_conductance_along": {"[111]": {"in_quanta_of_2e2_over_h": 2.74, "per_area_of_the_cross_section_per_fOhm_m2": 0.23, "the_bulk's_per_fOhm_m2": 0.202, "over_the_bulk's": 1.13, "quanta_with_the_chemical_potential_shifted_by_eV": {"-0.2": 2.28, "-0.1": 2.46, "+0.1": 2.34, "+0.2": 2.79}, "conductivity_over_the_bulk's_if_all_states_had_one_lifetime": 0.401}}, "density_of_states_at_the_chemical_potential_per_eV_and_atom_of_the_conductor": 0.467, "the_bulk's_density_of_states": 0.167}}, "agreement_on_the_conductance_per_area": {"[111]": {"range_across_methods_as_percent_of_their_mean": 14, "it_is": "within 3% of the bulk's in at least one method"}}, "inside_the_wire": {"about": "In r²SCAN. The shares of the conductance along [111] weigh each state by its projections on the atoms' spheres, which favour d orbitals.", "a_bond_joins_atoms_of_the_ideal_cut_within_A": 3.12, "percent_of_the_bulk's_bonds_lost": 25, "mean_change_in_a_bond's_length_percent": -1.4, "widest_distance_across_between_nuclei_A": 10.1, "percent_of_atoms_that_lost_a_bond": 72, "percent_of_the_conductance_on_those": 80}, "structure_in_r²SCAN": {"repeat_A": [[8.4479, 0.0, 0.0]], "currents'_directions": {"[111]": [1.0, 0.0, 0.0]}, "atoms_A": [["Pt", 2.324, 4.907, 9.758], ["Pt", 5.137, 6.0, 9.232], ["Al", 0.351, 5.272, 8.034], ["Pt", 7.96, 5.833, 10.384], ["Al", 4.299, 3.567, 8.73], ["Pt", 6.876, 3.706, 8.735], ["Al", 3.236, 6.155, 7.584], ["Al", 6.091, 4.209, 11.079], ["Al", 0.426, 3.409, 10.438], ["Al", 6.054, 5.418, 6.936], ["Al", 3.197, 7.323, 10.378], ["Al", 7.092, 7.58, 8.675], ["Pt", 1.267, 7.461, 8.792], ["Pt", 2.195, 3.778, 7.041], ["Al", 1.391, 5.616, 12.212], ["Pt", 4.118, 5.576, 11.855], ["Al", 6.072, 7.137, 11.399], ["Al", 3.26, 3.183, 11.454], ["Pt", 2.351, 1.89, 9.222], ["Pt", 8.03, 7.121, 6.299], ["Pt", 5.2, 7.939, 6.898], ["Al", 0.437, 8.319, 11.233], ["Al", 0.265, 2.263, 7.664], ["Pt", 5.138, 1.75, 10.515], ["Pt", 8.034, 4.137, 5.938], ["Pt", 5.125, 9.032, 9.698], ["Pt", 5.61, 2.675, 6.413], ["Pt", 8.013, 3.974, 12.869], ["Al", 1.5, 5.667, 5.331], ["Pt", 4.118, 5.916, 5.128], ["Al", 3.283, 9.233, 8.021], ["Al", 6.1, 1.141, 8.322], ["Pt", 7.915, 6.977, 13.103], ["Pt", 8.026, 1.161, 9.834], ["Pt", 2.376, 7.943, 6.124], ["Pt", 2.371, 7.876, 12.778], ["Al", 3.554, 1.536, 7.137], ["Pt", 5.208, 3.249, 13.148], ["Al", 6.184, 5.363, 13.908], ["Al", 7.06, 1.751, 12.143], ["Pt", 1.215, 1.799, 12.104], ["Al", 0.546, 9.316, 7.132], ["Pt", 7.996, 9.788, 9.386], ["Pt", 2.398, 9.611, 10.311], ["Pt", 2.367, 3.868, 13.6], ["Al", 6.173, 7.267, 4.724], ["Al", 3.695, 3.55, 5.185], ["Al", 4.217, 9.465, 12.08], ["Pt", 6.701, 9.362, 11.959], ["Al", 6.294, 10.002, 7.644], ["Al", 6.098, 4.39, 4.474], ["Pt", 5.178, 7.622, 13.654], ["Al", 3.346, 6.042, 14.238], ["Al", 3.083, 0.525, 11.151]]}, "notes_on_the_results": {"doubts": ["An atom moved by 0.8 Å from the ideal cut, so this has partly rebuilt itself, and may no longer have the named faces or the crystal's packing."]}, "run_times": ["r²SCAN relaxation of a bulk crystal, in VASP, 2 runs (8 atoms): 48 to 188 s each on 16 vCPUs (AMD EPYC).", "r²SCAN bands of a bulk crystal, in VASP (8 atoms): 1,477 s on 32 vCPUs (AMD EPYC).", "PBEsol relaxation of a bulk crystal, in VASP, 2 runs (8 atoms): 23 to 57 s each on 16 vCPUs (AMD EPYC, Intel Xeon).", "PBEsol bands of a bulk crystal, in VASP (8 atoms): 867 s on 32 vCPUs (Intel Xeon).", "RPBE relaxation of a bulk crystal, in VASP, 2 runs (8 atoms): 16 to 48 s each on 16 vCPUs (Intel Xeon).", "RPBE bands of a bulk crystal, in VASP (8 atoms): 452 s on 32 vCPUs (AMD EPYC).", "PBEsol bands with spin–orbit coupling of a bulk crystal, in VASP (8 atoms): 1,218 s on 32 vCPUs (Intel Xeon).", "PBEsol relaxation of a wire, in VASP, 2 runs (54 atoms): 6,374 to 7,645 s each on 32 vCPUs (Intel Xeon).", "r²SCAN relaxation of a wire, in VASP (54 atoms): 3,593 s on 32 vCPUs (Intel Xeon).", "r²SCAN single point of a wire, in VASP, 2 runs (54 atoms): 1,771 to 4,177 s each on 32 vCPUs (AMD EPYC).", "r²SCAN bands of a wire, in VASP (54 atoms): 7,394 s on 32 vCPUs (AMD EPYC).", "r²SCAN single point of a bulk crystal, in VASP (8 atoms): 289 s on 16 vCPUs (AMD EPYC).", "PBEsol bands of a wire, in VASP (54 atoms): 3,572 s on 32 vCPUs (Intel Xeon).", "PBEsol single point of a bulk crystal, in VASP (8 atoms): 93 s on 16 vCPUs (AMD EPYC).", "RPBE bands of a wire, in VASP (54 atoms): 3,827 s on 32 vCPUs (AMD EPYC).", "RPBE single point of a bulk crystal, in VASP (8 atoms): 99 s on 16 vCPUs (AMD EPYC).", "PBEsol bands with spin–orbit coupling of a wire, in VASP (54 atoms): 20,799 s on 32 vCPUs (AMD EPYC)."]}